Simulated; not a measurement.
{"formula": "K4PaNb3O12", "space_group": "Im-3m", "property": "band gap", "method": {"name": "HSE06, without phonons or spin–orbit coupling, but for the values that name the coupling", "program": "dft", "known_error": "In our three tests on gaps that end in an empty f level, HSE06 without spin–orbit coupling lay 0 to 1.1 eV above the measured optical gap."}, "notes": ["Whether the gap is direct is left open, since the calculated cell is nearly 4 copies of a smaller one, whose bands it folds together.", "The change that spin–orbit coupling makes to the gap is from HSE06 made self-consistent with it.", "The remaining notes are on the crystal's structure and ground state.", "Few compounds of Pa have been made, so a missing competing phase is likelier than usual."], "values": {"band_gap_eV": 3.45, "gap_type": null, "least_direct_gap_eV": null, "band_gap_with_spin_orbit_eV": 3.39}, "structure": {"cell": {"a": 8.181}, "sites": [["K", "8c", 0.25, 0.25, 0.25], ["Pa", "2a", 0, 0, 0], ["Nb", "6b", 0, 0.5, 0.5], ["O", "12d", 0.25, 0, 0.5], ["O", "12e", 0.2617, 0, 0]], "relaxed_in": "r²SCAN", "starting_structure": "a calculated one from the Alexandria database"}, "ground_state": {"method": "r²SCAN", "program": "dft", "energy_above_hull_meV_per_atom": 38, "band_gap_eV": 2.55, "band_gap_with_spin_orbit_eV": 2.5, "magnetic_order": "none"}, "run_times": {"this_property": ["HSE06 single point (20 atoms, 32 k-points): 28 s on 16 vCPUs (Intel Xeon).", "HSE06 single point with band energies (20 atoms, 3×3×3 k-mesh, bands at 1 k-point): 37 s on 16 vCPUs (Intel Xeon).", "HSE06+SOC single point with band energies (20 atoms, 3×3×3 k-mesh, bands at 1 k-point): 70 s on 32 vCPUs (AMD EPYC).", "Together these used 55 vCPU-minutes."]}}